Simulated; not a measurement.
{"formula": "Ti4ZnInO2", "space_group": "P-6m2", "property": "plasma frequency and Fermi velocity", "method": {"name": "r²SCAN", "program": "The DFT code and BoltzTraP2 26.3.1", "known_error": "In our tests on 28 metals, its plasma frequencies missed the measured ones by 13% in the median and were mostly too high, most of all in the magnets Fe and FeSn, at 1.7 and 2.6 times the measured."}, "notes": ["BoltzTraP2 interpolated the bands from 2648 irreducible k-points. The sums over the Fermi surface are at 300 K, without spin–orbit coupling. The plasma frequency is Drude's, unscreened. All electrons are taken to have one mean free path λ, which isn't calculated. Correlations that make electrons heavier are left out."], "values": {"plasma_frequency_eV": 2.81, "rms_fermi_velocity_1e5_m_per_s": 2.52, "resistivity_times_mean_free_path_1e-16_ohm_m2": 17.0, "lowest_plasma_frequency_eV": 2.73, "highest_plasma_frequency_eV": 2.84, "resistivity_times_mean_free_path_along_best_axis_1e-16_ohm_m2": 16.2, "resistivity_times_mean_free_path_along_worst_axis_1e-16_ohm_m2": 19.0}, "structure": {"cell": {"a": 3.016, "c": 13.775}, "sites": [["Ti", "2g", 0, 0, 0.3278], ["Ti", "2h", "1/3", "2/3", 0.1556], ["Zn", "1a", 0, 0, 0], ["In", "1d", "1/3", "2/3", 0.5], ["O", "2i", "2/3", "1/3", 0.2396]], "relaxed_in": "r²SCAN", "starting_structure": "a calculated one from the Open Quantum Materials Database"}, "ground_state": {"method": "r²SCAN", "program": "dft", "energy_above_hull_meV_per_atom": 133, "magnetic_order": "none"}, "notes_on_the_results": {"notes": ["The plasma frequency is 2.84 eV in the ab plane and 2.73 along c, with a root mean square of 2.81. On their own k-mesh, these sums have 0.64 states per eV and atom at the Fermi level.", "The resistivity times λ is 16.2 × 10⁻¹⁶ Ω m² in the ab plane and 19.0 along c, with a harmonic mean of 17.0."]}, "run_times": {"this_property": ["r²SCAN single point with band energies, 2 runs (8 atoms, 507 k-points): 29 s (bands at 81 k-points) and 39 s (bands at 156 k-points) on 4 vCPUs (Intel Xeon).", "r²SCAN single point with band energies, 7 runs (8 atoms, 507 k-points): from 6 s (bands at 364 k-points) to 46 s (bands at 2,648 k-points) on 16 vCPUs, summing to 3.0 min.", "BoltzTraP2, band interpolation and Boltzmann transport, 5 runs (8 atoms, 7 bands): from 3 s (81 irreducible k-points) to 55 s (2,648 irreducible k-points) on 4 vCPUs (AMD EPYC), summing to 76 s.", "Together these used 57 vCPU-minutes."]}}